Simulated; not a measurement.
{"formula": "LaRuSb2", "space_group": "P4/nmm", "property": "Mössbauer parameters", "of": {"nucleus": "99Ru"}, "method": {"name": "r²SCAN+rVV10", "program": "dft", "known_error": "In our tests its isomer shifts missed 11 measured ones by 0.06 mm/s on average, of a range of 1.9."}, "notes": ["The parameters are for atoms at rest. Velocities are for the γ ray of 89.4 keV. The coupling is eQVzz, for the excited level's tabulated quadrupole moment Q of +231 mb (Stone, IAEA, INDC(NDS)-0833, 2021).", "The isomer shift is against Ru metal, from the density at the nucleus by a straight line that is fitted to the measured shifts of 11 sites. Four of those are complex ions, which we calculated in salts of our own choice. We haven't compared this nucleus's calculated couplings with measured ones.", "Spin–orbit coupling is left out, which can move the gradients at and beside Sb. In our tests it moved some heavy elements' by next to nothing, and Bi's in Bi₂Se₃ by over half."], "structure": {"origin_choice": 2, "cell": {"a": 4.428, "c": 10.21}, "sites": [["La", "2c", 0.25, 0.25, 0.2482], ["Ru", "2a", 0.75, 0.25, 0], ["Sb", "2b", 0.75, 0.25, 0.5], ["Sb", "2c", 0.25, 0.25, 0.8644]], "relaxed_in": "r²SCAN+rVV10", "starting_structure": "a calculated one from the Alexandria database"}, "values": {"sites": {"Ru": {"isomer_shift_mm_per_s": -0.57, "quadrupole_coupling_mm_per_s": 0.0, "Vzz_1e21_V_per_m2": 0.053, "asymmetry": 0, "Vzz_axis": "along c"}}}, "ground_state": {"method": "r²SCAN+rVV10", "program": "dft", "energy_above_hull_meV_per_atom": 63, "magnetic_order": "none"}, "notes_on_the_results": {"notes": ["By Löwdin's projections, Ru's d orbitals hold 7.59 electrons, and dxy + dx²−y² − (dxz + dyz)/2 − dz² is −0.20, with z along the axis of Vzz. These counts move charge from anions to cations, so they compare only between sites with like neighbours, and to about 0.03 electron. A positive imbalance makes Vzz more positive, but uneven p orbitals, which aren't counted, often outweigh it."]}, "run_times": {"this_property": ["r²SCAN+rVV10 single point with electric field gradients, 2 runs (8 atoms): 10 s (968 k-points) and 18 s (1,960 k-points) on 16 vCPUs (AMD EPYC).", "r²SCAN+rVV10 single point (8 atoms, 432 k-points): 28 s on 4 vCPUs (AMD EPYC).", "Together these used 9.3 vCPU-minutes."]}}